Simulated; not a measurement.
{"formula": "CsAtF", "space_group": "I4/mmm", "property": "refractive index and optical absorption", "method": {"name": "r²SCAN+rVV10 by independent particles, moved to HSE06's gap, without excitons, local fields, phonons or spin–orbit coupling", "program": "dft", "known_error": "In our tests on 54 crystals with direct gaps over 1.2 eV, it missed the refractive index measured below the gap by 3% on average, while Abbe numbers were about a quarter too high, and absorption near the edge was often only half the measured."}, "notes": ["If p, d or f levels of At form a band edge, spin–orbit coupling mixes them, which can brighten a weak or forbidden transition, though not one that parity forbids, and can shrink the spread between polarisations.", "The onsets share the error of HSE06's gap. We have no test against measurement on compounds of Po or At, and in our tests on 56 of Tl, Pb or Bi, HSE06 without spin–orbit coupling missed the measured gap by 0.5 eV on average, and was usually too wide.", "Coordinates of k are in the reciprocal axes of the conventional cell.", "The remaining notes are on the crystal's structure and ground state.", "Nearly all the compounds of At from which the hull is built are copies of like elements' compounds, so a missing competing phase is likelier than usual.", "Spin–orbit coupling, left out unless a result names it, is strong in At. In our r²SCAN tests it raised four astatides' formation energies by 0.2 eV per At atom, lowered KAtF₄'s by as much, and narrowed the astatides' gaps by up to 0.9 eV.", "The gap in r²SCAN+rVV10 is typically 20 to 30% too narrow, by our tests.", "With spin–orbit coupling a gap in r²SCAN+rVV10 is usually too narrow, so it needn't be nearer the real one than the gap without."], "caution": "Some of these results are doubtful; see the notes after them.", "structure": {"cell": {"a": 4.357, "c": 21.853}, "sites": [["Cs", "4e", 0, 0, 0.1795], ["At", "4e", 0, 0, 0.4332], ["F", "4e", 0, 0, 0.3116]], "relaxed_in": "r²SCAN+rVV10", "starting_structure": "a guess, made by putting other elements into another crystal's structure, with its cell estimated from like compounds, by learned potentials and a fit to DFT's volumes"}, "values": {"refractive_index_at_long_wavelengths": 1.93, "electronic_permittivity": 3.74, "refractive_index_at_589_nm": 2.03, "refractive_index_at_589_nm_by_polarisation": {"across c": 1.79, "along c": 2.44}, "birefringence_at_long_wavelengths": 0.534, "birefringence_at_589_nm": 0.657, "abbe_number": null, "onset_of_direct_absorption_at_1_per_μm_eV": 2.6, "onset_above_band_gap_eV": 0.44, "onset_of_direct_absorption_at_10_per_μm_eV": 4.19, "direct_absorption_at_589_nm_per_μm": 0, "efficiency_of_an_ideal_solar_cell_0.5_μm_thick_by_direct_absorption_percent": 7.0}, "ground_state": {"method": "r²SCAN+rVV10", "program": "dft", "energy_above_hull_meV_per_atom": 12, "magnetic_order": "none"}, "notes_on_the_results": {"notes": ["Every transition is moved up by 0.62 eV, which makes the least direct gap 2.34 eV, as in HSE06. The band gap in HSE06 is 2.15 eV, and without phonons nothing is absorbed between the two.", "The transition across r²SCAN+rVV10's least direct gap, at the zone-boundary point k = (0, 0, 1), is weak: its Kane energy 2|p|²/m is 0.18 eV, as a mean over polarisations (0.28 across c and 0.00 along c). That is summed over the 2 transitions within about 0.03 eV of the lowest. The first transition at that point whose mean Kane energy is 1 eV or more lies 1.80 eV higher.", "Some polarisation reaches 1 per μm at 2.46 eV, and each has done so by 3.55 eV. But they don't all reach it at once until 5.16 eV. By axis, it is first reached at 2.46 eV across c and 3.55 eV along c.", "Up to 9 eV, the mean ε₂, smoothed by 0.1 eV, has peaks of 0.21 at 2.7 eV, 18 at 4.6 eV, 3.4 at 7.1 eV and 3.8 at 8.3 eV.", "The mean index rises by 0.0904 from 656 to 486 nm, for an Abbe number of 11.4, which doesn't count, since the crystal absorbs at or near those wavelengths.", "Sunlight (AM1.5G) offers 11.5 mA/cm² above the band gap of 2.15 eV, of which a film 500 nm thick on a mirror, with no reflection at its front, absorbs 4.2 by direct transitions. With only the radiative loss of a perfect absorber with that gap, a film's efficiency would be 7.0%.", "Spin–orbit coupling, which is left out, narrows the least direct gap by 0.71 eV, and may move the onsets by as much. The absorption at 589 nm could then be much stronger. A solar cell's efficiency could be far from this one."]}, "run_times": {"this_property": ["HSE06 single point with band energies (6 atoms, 64 k-points, bands at 1 k-point): 21 s on 16 vCPUs (Intel Xeon).", "r²SCAN+rVV10 single point with independent-particle optics, 2 runs (6 atoms, 100 k-points): 20 s (1 k-point for the optics, 13 empty bands) and 2.4 min (36 empty bands, k·p interpolation between the k-points) on 4 vCPUs (AMD EPYC).", "Together these used 17 vCPU-minutes."]}}